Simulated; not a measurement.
{"formula": "LaFe2B2", "space_group": "I4/mmm", "property": "magnetocrystalline anisotropy and orbital moments", "method": {"name": "r²SCAN with spin–orbit coupling, in the projected form, by second variation, summed by tetrahedra", "program": "dft", "known_error": "On 20 ferromagnetic metals in our tests, given their measured structures and orders, it had the measured easy direction for 16 and the anisotropy constant within a factor of two for 10, but another order can reverse its sign. r²SCAN has no unique form for spins that can tilt. On 60 random magnets with small cells, in the DFT code but with smearing, older PAW data and coarser k-meshes, the spin–orbit part in its multicollinear form, which we trust less, differed from the projected form's by a median of 21%, and had the other sign for 6. In the projected form, second variation came within 10% of self-consistent runs for 56 of the 58 of those that had both."}, "notes": ["The anisotropy is for 0 K, and includes the dipolar energy. We haven't tested the orbital moments against measurements.", "The remaining notes are on the crystal's structure and ground state.", "r²SCAN puts the magnetic metals Cr, Fe and Co too low in energy beside many of their compounds, so one that has been made can seem unstable, most of all where that element is among its competing phases.", "r²SCAN can give a metal moments that are too large, or that the real one lacks, and can choose the wrong order."], "caution": "The crystal's structure or ground state is in some doubt; see the notes after the results.", "structure": {"cell": {"a": 3.583, "c": 10.656}, "sites": [["La", "2a", 0, 0, 0], ["Fe", "4d", 0, 0.5, 0.25], ["B", "4e", 0, 0, 0.3364]], "relaxed_in": "r²SCAN", "starting_structure": "a calculated one from the Alexandria database"}, "values": {"anisotropy_constant_MJ_per_m3": 1.21, "anisotropy_energy_meV_per_magnetic_atom": 0.26, "easy_axis": "c", "direction_is_clear_of_the_k_point_error": true, "orbital_moments_μB": {"spins along c": {"Fe": 0.031}, "spins along a": {"Fe": 0.052}}}, "ground_state": {"method": "r²SCAN", "program": "dft", "energy_above_hull_meV_per_atom": 70, "magnetic_order": "antiferromagnetic"}, "notes_on_the_results": {"notes": ["In the calculated order, spins are parallel out to 5.07 Å, and opposed in all of the Fe–Fe pairs at 5.33 Å and in none at 5.67 Å. The real crystal's pattern can be another.", "Spin–orbit coupling is added to the collinear state by second variation. In r²SCAN the spin moments within atomic spheres are Fe ±1.45, B ±0.11 μB.", "The easy axis is c. Spins at right angles to it, along a, cost 0.258 meV per magnetic atom more, so K = 1.21 MJ/m³, to within about 0.05 from the k-points and how they are summed.", "In meV per magnetic atom, the energy along a less that along c is made of +0.299 from spin–orbit coupling in second variation with smearing, +0.001 from removing the smearing and −0.042 from the dipolar fields between the atoms (without a sample's shape). Half the change in each element's spin–orbit energy is La +0.036, Fe +0.263, B +0.000. That splits what two elements cause together equally between them, and would add up to the first part if second order were exact.", "Orbital moments are means over a site's atoms, projected on orthogonalised (Löwdin) atomic orbitals, in second variation, and positive where parallel to the atom's spin.", "The dipolar part is summed over the spin density of the run without spin–orbit coupling. It leaves out each atom's field on itself, taking an atom to be all the points that lie nearest to it. With touching spheres as the atoms, it would be −0.041 meV per magnetic atom, in place of −0.042.", "In its projected form, r²SCAN sees the spin density only along the direction that is being tested, so a tilt of the spins away from that direction has no exchange field.", "The finest k-mesh has 2,304 points. The directions' energies are summed on it by tetrahedra, which have no smearing but converge more slowly with the k-mesh. The density, the spin and orbital moments and the elements' shares have a Gaussian smearing of 0.1 eV. The PAW data and the cutoff, of 561 eV, are the defaults of the DFT code.", "The remaining notes are on the crystal's structure and ground state.", "Learned potentials relaxed some other structures of this formula and put them higher, and DFT didn't calculate them, so one may still be lower."]}, "run_times": {"this_property": ["r²SCAN single point (10 atoms, 288 k-points, spin-polarised): 18 s on 4 vCPUs (Intel Xeon).", "NumPy and SciPy, dipolar sum over the spin density: 4 s on 4 vCPUs (Intel Xeon).", "r²SCAN single point with force-theorem magnetic anisotropy, continued from the converged state (10 atoms, 288 k-points, 2,304-point k-mesh for the non-self-consistent bands, spin-polarised): 3.2 min on 4 vCPUs (Intel Xeon).", "Together these used 14 vCPU-minutes."]}}